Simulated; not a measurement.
{"formula": "Y2MnPdO6", "space_group": "P2_1/c", "property": "relaxed structure and formation energy", "method": {"name": "r²SCAN+U (U = 1.7 eV on Mn)", "program": "dft", "known_error": "On oxides and halides with a U in our tests, it missed measured formation enthalpies by 0.03 eV per atom and volumes by 1% on average. Its competing phases and elements may have used any of our builds. Put on one zero, their energies agreed within 0.13 meV per atom in nine of ten, but about one magnetic run in fifty ended in another state."}, "notes": ["A learned potential took the relaxation's first steps, and DFT finished it. No distortion of lower symmetry was looked for, except any that an order of spins or orbitals brings, so the crystal may be unstable against one.", "The hull is built from a list of measured and predicted phases of these elements, in the same method. Most of those were relaxed by a learned potential and then loosely by DFT, which in a few left the potential's cell as it was.", "The energies of the metals with a U, and of O₂, F₂ and Cl₂, each have a shift that is fitted to measured formation enthalpies.", "A label such as O1 counts that element's sites, in the structure's order.", "Our list of phases has no other structure of this formula, so none was compared.", "r²SCAN+U can choose the wrong magnetic order, or give one to a crystal that really has none."], "caution": "Some of these results are doubtful; see the notes after them.", "structure": {"cell": {"a": 5.297, "b": 5.715, "c": 9.183, "beta": 123.89}, "sites": [["Y", "4e", 0.2756, 0.076, 0.7522], ["Mn", "2a", 0, 0, 0], ["Pd", "2d", 0.5, 0, 0.5], ["O", "4e", 0.1102, 0.0508, 0.2352], ["O", "4e", 0.2363, 0.7121, 0.0675], ["O", "4e", 0.3526, 0.1756, 0.0548]], "relaxed_in": "r²SCAN+U (U = 1.7 eV on Mn)", "before_relaxation": {"source": "a calculated one from the Open Quantum Materials Database", "space_group": "P2_1/c", "cell": {"a": 5.329, "b": 5.729, "c": 9.3, "beta": 124.42}, "sites": [["Y", "4e", 0.2734, 0.0765, 0.7501], ["Mn", "2a", 0, 0, 0], ["Pd", "2d", 0.5, 0, 0.5], ["O", "4e", 0.1268, 0.0471, 0.2514], ["O", "4e", 0.2482, 0.692, 0.0614], ["O", "4e", 0.3763, 0.193, 0.0603]]}}, "values": {"formation_energy_eV_per_atom": -2.642, "energy_above_hull_meV_per_atom": 80, "band_gap_eV": 0.53, "gap_is_direct": false, "least_direct_gap_eV": 0.96, "density_g_per_cm3": 6.26, "volume_Å3_per_atom": 11.54, "magnetic_order": "ferromagnetic", "kind_of_order_is_decided_in_this_method": false, "net_moment_μB_per_formula_unit": 5.0, "dimensions_of_bonding": 3, "is_polar": false, "nearest_neighbours_Å": {"Mn–O": 1.92, "Pd–O": 2.16, "Y–O": 2.23}, "neighbours": {"Y": "8 O at 2.23 to 2.77 Å [1 more O at 3.27 Å]", "Mn": "6 O (4 at 1.92 and 2 at 1.95 Å) [MnO₆ octahedron]", "Pd": "6 O (2 at 2.16 and 4 at 2.18 Å) [PdO₆ octahedron, angles 85 to 95°]", "O1": "1 Mn at 1.92 Å, 1 Pd at 2.16 Å and 2 Y at 2.23 and 2.28 Å", "O2": "1 Mn at 1.95 Å, 1 Pd at 2.18 Å and 3 Y (1 at 2.29, 1 at 2.47 and 1 at 2.77 Å)", "O3": "1 Mn at 1.92 Å, 1 Pd at 2.18 Å and 3 Y (1 at 2.28, 1 at 2.51 and 1 at 2.64 Å)"}, "shortest_distances_of_other_pairs_Å": {"Y–Pd": 3.07, "Y–Mn": 3.1, "Y–Y": 3.73, "Mn–Pd": 3.81}, "lowest_mixture_of_other_formulas": [{"formula": "Y2Mn2O7", "space_group": "Fd-3m", "share_of_atoms": 0.55, "formation_energy_eV_per_atom": -2.906, "structure_is_from": "the Materials Project"}, {"formula": "YPd2O4", "space_group": "I4_1/a", "share_of_atoms": 0.28, "formation_energy_eV_per_atom": -1.891, "structure_is_from": "the Materials Project"}, {"formula": "Y2O3", "space_group": "Ia-3", "share_of_atoms": 0.15, "formation_energy_eV_per_atom": -3.96, "structure_is_from": "the Materials Project"}, {"formula": "Pd", "share_of_atoms": 0.02}], "energy_above_that_mixture_meV_per_atom": 80}, "notes_on_the_results": {"notes": ["Through its 8 O, Y shares faces with 1 Mn and 1 Pd, edges with 4 Y, 2 Mn and 2 Pd, and corners with 6 Y, 1 Mn and 1 Pd. Through its 6 O, Mn shares faces with 2 Y, edges with 4 Y, and corners with 2 Y and 6 Pd. Through its 6 O, Pd shares faces with 2 Y, edges with 4 Y, and corners with 2 Y and 6 Mn.", "The formation energy is relative to hcp Y (ferromagnetic in r²SCAN, unlike the real metal; the moments lower that metal by about 40 meV per Y atom), Mn's fitted energy, fcc Pd (ferromagnetic in r²SCAN, unlike the real metal; the moments lower that metal by about 10 meV per Pd atom) and O₂'s fitted energy.", "The magnetic order is undecided, since the lowest states are too close to rank with confidence.", "Occupations of the d shells' natural orbitals, out of 1 for each spin, with U = 1.7 eV on Mn: Mn, majority 1.00, 0.99 × 2, 0.58, 0.56 and minority 0.28, 0.27, 0.12, 0.11, 0.09.", "The band gap runs from the top of the valence bands at the zone-boundary point k = (0.5, 0, 0) in the majority spin to the bottom of the conduction bands at Γ in the other. The least direct gap within one spin lies at the zone-boundary point k = (0, 0.5, 0.5). Here k is in the reciprocal axes of the conventional cell.", "The crystal has moments on Pd, which has no U, and in our tests on such compounds the gap in r²SCAN+U was typically a third of HSE06's."]}, "run_times": {"relaxation_and_ground_state": ["The learned potential PET-OMat, first guess at the structure, which DFT may not use (20 atoms): 14 s on 4 vCPUs (AMD EPYC).", "r²SCAN+U single point, 2 runs (20 atoms): 16 s (36 k-points, spin-polarised) and 20 s (90 k-points, light settings) on 4 vCPUs (AMD EPYC).", "r²SCAN+U single point, 27 runs (spin-polarised): from 9 s (20 atoms, 90 k-points, light settings) to 77 s (40 atoms, 96 k-points) on 16 vCPUs (AMD EPYC), summing to 14 min.", "r²SCAN+U relaxation, 7 runs (spin-polarised): from 26 s (20 atoms, 90 k-points, 5 steps) to 1.9 min (40 atoms, 50 k-points, 6 steps) on 16 vCPUs, summing to 7.0 min.", "r²SCAN+U single point (20 atoms, 90 k-points, spin-polarised, light settings): 27 s on 16 vCPUs (AMD EPYC).", "r²SCAN+U single point with band energies, 3 runs (20 atoms, 168 k-points, spin-polarised): from 22 s (bands at 17 k-points) to 36 s (bands at 166 k-points) on 16 vCPUs (AMD EPYC), summing to 82 s.", "Together these used 6.1 vCPU-hours."]}}